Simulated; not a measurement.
{"formula": "Th3AmO8", "space_group": "R-3m", "property": "magnetic ground state among collinear orders", "method": {"name": "r²SCAN", "program": "dft", "known_error": "On compounds of Ce, Yb and the actinides in our tests, it told rightly whether a magnet has a net moment or is an antiferromagnet in 29 of 41, and gave moments to 30 of 43 that have no magnetic order."}, "notes": ["The moments are spins alone, and a site's is that within a sphere whose radius is about 0.4 of its atom's shortest bond.", "A label such as O4 counts that element's sites, in the structure's order.", "The values with spin–orbit coupling rest on a further run, with no atom moved and the spins started along c. All the others leave it out.", "Nearly all the compounds of Am from which the hull is built are copies of like elements' compounds, so a missing competing phase is likelier than usual.", "A partly filled 5f shell has several states in r²SCAN, and a calculation can end in one that is up to 0.1 eV per atom above the lowest, with another gap and another ranking of the magnetic orders. In our tests against measurement, r²SCAN bound trivalent americium too weakly, by about 0.8 eV for each Am atom, and tetravalent by 0.4. So it can make americium divalent where it really isn't.", "The moments on americium are the spins alone, without the orbital moment, which opposes the spin and is usually as large or larger. The real moments on americium, and their order, may be quite different, or they may vanish.", "r²SCAN puts the filled 5f levels of americium too high and the empty ones too low, so the real gap may be much wider than r²SCAN's, as it was by 1.5 to 2 eV in our tests of three dioxides."], "caution": "Some of these results are doubtful; see the notes after them.", "structure": {"cell": {"a": 3.945, "c": 38.091}, "sites": [["Th", "3a", 0, 0, 0], ["Th", "6c", 0, 0, 0.2479], ["Am", "3b", 0, 0, 0.5], ["O", "6c", 0, 0, 0.0641], ["O", "6c", 0, 0, 0.1857], ["O", "6c", 0, 0, 0.312], ["O", "6c", 0, 0, 0.4402]], "relaxed_in": "r²SCAN", "starting_structure": "a guess, made by putting other elements into another crystal's structure, with its cell estimated from like compounds, by learned potentials and a fit to DFT's volumes"}, "values": {"magnetic_order": "antiferromagnetic", "kind_of_order_is_decided_in_this_method": true, "net_moment_μB_per_formula_unit": 0.0, "site_moments_μB": {"Am": [4.68, -4.68], "O4": [0.03, -0.03]}, "with_spin_orbit": {"sizes_of_spin_moments_μB": {"Am": 4.47}}, "without_it_on_the_same_k_points": {"sizes_of_spin_moments_μB": {"Am": 4.68}}}, "ground_state": {"method": "r²SCAN", "program": "dft", "energy_above_hull_meV_per_atom": 21}, "notes_on_the_results": {"notes": ["By their coarse meshes of k-points, the list's energies can be several meV off.", "Spins are opposed in 2/3 of the Am–Am pairs at 3.94 Å. The spins form alternating (101) layers, 3.4 Å apart.", "This is the lowest state found from ten collinear starts. The list's distances and energies, per Am, are from rougher runs with fewer k-points, on the structure relaxed from parallel spins. With the two compared states relaxed and with the full k-points, this state lies 15.5 meV per Am below parallel spins. The list leaves out further states, from +41 up. In the list, the states at 0, 0.0 and +40 are metals.", "This order ends lower than in the list, after a relaxation that strains the crystal by up to 1.5% and shifts atoms by up to 0.04 Å.", "The starting structure's symmetry leaves electrons in a partly filled degenerate level, which this order's lower symmetry splits. Parallel spins weren't found with the same distortion, so the small difference between the two may hold more than a coupling of the spins.", "Spin–orbit coupling, which the search of orders leaves out, splits an f shell's levels by itself, so the real crystal may gain nothing by distorting."]}}